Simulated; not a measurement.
{"formula": "In", "space_group": "Fm-3m", "property": "relaxed structure and ground state", "method": {"name": "revPBE+D3", "program": "dft", "in_general": "The crystal is relaxed with density functional theory in a plane-wave PAW code, using revPBE+D3, with spin. That is revPBE, a GGA functional, with the D3(BJ) correction for dispersion forces. DFT starts from a learned potential's guess (PET-MAD or PET-OMat) where that lies near the starting structure, and from the starting structure too where the guess goes far. A few collinear magnetic orders are tried wherever a moment survives, and the relaxation keeps the starting symmetry unless such an order lowers it. All this is at 0 K, for perfectly ordered crystals, without zero-point energy, spin–orbit coupling or a Hubbard U."}, "structure": {"cell": {"a": 4.684}, "sites": [["In", "4a", 0, 0, 0]], "relaxed_in": "revPBE+D3", "starting_structure": "a measured one from the Crystallography Open Database", "before_relaxation": {"space_group": "I4/mmm", "cell": {"a": 3.251, "c": 4.947}, "sites": [["In", "2a", 0, 0, 0]]}}, "values": {"volume_Å3_per_atom": 25.69, "density_g_per_cm3": 7.42, "formation_energy_eV_per_atom": 0.0, "band_gap_eV": 0.0, "magnetic_order": "none"}, "measured": ["Measured at an unlisted temperature, in space group I4/mmm: a = 3.251 Å and c = 4.947 Å (Moshopoulou et al., Acta Crystallographica B, 2006; COD 2100456). The relaxed volume is 1.7% smaller. The relaxed crystal is more symmetric than the measured one: its cell's shape differs by strains of up to 4.9%."], "notes_on_the_results": {"notes": ["Relaxed In: space group Fm-3m, 1 atom in the primitive cell, 25.69 Å³ per atom, 7.42 g/cm³", "The crystal began in space group I4/mmm with 1 atom in the primitive cell, and ended within 0.03 Å of this higher symmetry.", "Neighbours: In has 12 In at 3.31 Å [cuboctahedron].", "Formation energy: 0.000 eV per atom, from fcc In (space group Fm-3m, not its usual form).", "Magnetism: no moments survive from a start with parallel spins.", "Band gap (revPBE+D3): none, so it is a metal. The density of states at the Fermi level, averaged over about 0.1 eV, is 0.46 per eV per atom."]}, "run_times": {"this_calculation": ["revPBE+D3 single point (1 atom, 7×7×7 k-mesh, spin-polarised): 2 s on 4 vCPUs (Intel Xeon).", "revPBE+D3 relaxation, 3 runs (1 atom): from 32 s (15×15×15 k-mesh, 7 steps) to 52 s (20×20×20 k-mesh, 9 steps) on 4 vCPUs (Intel Xeon), summing to 2.1 min.", "revPBE+D3 single point with band energies (1 atom, 12×12×12 k-mesh, bands at 256 k-points): 4 s on 4 vCPUs (Intel Xeon).", "s-dftd3, D3 dispersion energies at several volumes (1 atom): 1 s on 4 vCPUs (AMD EPYC).", "Together these used 8.9 vCPU-minutes."]}}